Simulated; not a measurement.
{"formula": "Pd2Pt9In", "space_group": "P4/mmm", "property": "Bader charges", "method": {"name": "r²SCAN, with Bader's analysis of the density", "program": "our DFT code", "known_error": "In our tests on over 100 crystals, our DFT code's and VASP's mean charges of an element differed by 0.01 e in the median, and by about 0.3 e at most, in perchlorates, where our DFT code's match a calculation with all the electrons."}, "notes": ["Sites are numbered by element in the order of the structure's list, and are given only where an element's atoms differ by 0.05 e or more.", "A Bader charge is not an oxidation state: in a salt it's usually smaller, and in an alloy it also counts how the atoms share the space.", "Our own script averages the atoms' charges, and gives any maximum of the density on a bond between two like atoms of a non-metal or metalloid to those atoms.", "Electrons between the atoms, as in an electride, count as an atom's unless the density has a maximum there.", "The values leave out spin–orbit coupling."], "values": {"mean_charges_e": {"Pd": 0.18, "Pt": -0.17, "In": 1.17}, "charges_of_unlike_sites_e": {"Pt1": -0.37, "Pt2": -0.07, "Pt3": -0.07, "Pt4": -0.22}, "mean_basin_volumes_Å3": {"Pd": 13.6, "Pt": 16.3, "In": 12.4}}, "structure": {"cell": {"a": 3.954, "c": 11.891}, "sites": [["Pd", "2g", 0, 0, 0.3369], ["Pt", "1c", 0.5, 0.5, 0], ["Pt", "2e", 0, 0.5, 0.5], ["Pt", "2h", 0.5, 0.5, 0.3346], ["Pt", "4i", 0, 0.5, 0.1705], ["In", "1a", 0, 0, 0]], "relaxed_in": "r²SCAN", "starting_structure": "a calculated one from the Alexandria database"}, "ground_state": {"method": "r²SCAN", "program": "our DFT code", "energy_above_hull_meV_per_atom": 8, "magnetic_order": "none"}, "run_times": {"this_property": ["Our DFT code, r²SCAN single point with Bader charges (12 atoms, 486 k-points): 49 s on 4 vCPUs (Intel Xeon)."]}}